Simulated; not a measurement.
{"formula": "K2Ni(SO4)2·6H2O", "space_group": "P2_1/c", "property": "band gap", "method": {"name": "HSE06, without phonons or spin–orbit coupling", "program": "dft", "known_error": "In our tests on 44 magnetic insulators of 3d metals, HSE06 missed the measured gap, mostly an edge of absorption, by 0.7 eV on average, and was usually too wide."}, "notes": ["The least direct gap is taken within one spin.", "Excitations within a partly filled d shell can absorb light far below this gap.", "Coordinates of k are in the reciprocal axes of the conventional cell.", "The remaining notes are on the crystal's structure and ground state.", "r²SCAN+U can choose the wrong magnetic order, or give one to a crystal that really has none."], "caution": "The crystal's structure or ground state is in some doubt; see the notes after the results.", "values": {"band_gap_eV": 6.31, "gap_type": "between opposite spins", "valence_top_at": "zone-boundary point k = (0.5, 0, 0)", "conduction_bottom_at": "Γ", "least_direct_gap_eV": 6.47, "least_direct_gap_at": "zone-boundary point k = (0.5, 0, 0)", "sizes_of_the_largest_moments_within_atomic_spheres_μB": {"Ni": 1.74}}, "structure": {"cell": {"a": 6.132, "b": 12.101, "c": 8.921, "beta": 104.71}, "sites": [["K", "4e", 0.3449, 0.1569, 0.6357], ["Ni", "2a", 0, 0, 0], ["H", "4e", 0.0014, 0.6894, 0.6398], ["H", "4e", 0.0727, 0.5992, 0.7691], ["H", "4e", 0.0885, 0.123, 0.2518], ["H", "4e", 0.3181, 0.0862, 0.2174], ["H", "4e", 0.3292, 0.6448, 0.5278], ["H", "4e", 0.3408, 0.5571, 0.4012], ["S", "4e", 0.2768, 0.633, 0.0874], ["O", "4e", 0.035, 0.1145, 0.8317], ["O", "4e", 0.0537, 0.6712, 0.1047], ["O", "4e", 0.1644, 0.1118, 0.1687], ["O", "4e", 0.2496, 0.5713, 0.9411], ["O", "4e", 0.3016, 0.5664, 0.5005], ["O", "4e", 0.3846, 0.5593, 0.2185], ["O", "4e", 0.4266, 0.7298, 0.0894]], "relaxed_in": "r²SCAN+U (U = 2.4 eV on Ni)", "starting_structure": "a calculated one from the Materials Project"}, "ground_state": {"method": "r²SCAN+U", "program": "dft", "energy_above_hull_meV_per_atom": 0, "band_gap_eV": 4.95, "magnetic_order": "ferromagnetic", "kind_of_order_is_decided_in_this_method": false}, "notes_on_the_results": {"notes": ["The valence top is in the majority spin, and the conduction bottom in the other.", "The remaining notes are on the crystal's structure and ground state.", "The magnetic order is undecided, since the lowest states are too close to rank with confidence."]}, "run_times": {"this_property": ["HSE06 single point with band energies (62 atoms, 12 k-points, bands at 7 k-points, spin-polarised): 66 s on 32 vCPUs (AMD EPYC)."]}}